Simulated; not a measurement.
{"formula": "ZnWO3F2", "space_group": "Cmcm", "property": "point defect", "of": {"defect": "Al on Zn's site"}, "method": {"name": "DD-RSH-CAM supercell at one k-point, with the atoms held where r²SCAN left them after a search in PBEsol, and corrected for its size", "program": "VASP 6.6.1, with our DFT code for the band gap and the permittivities, and pydefect 0.10.1 for the correction", "known_error": "Seventeen donors' levels were 0.19 eV from measured ones on average, but the six deeper than 0.1 eV were 0.4 off and the worst 1.7."}, "notes": ["Charges from +1 to −1 were calculated, in a supercell of 70 atoms whose images lie 9.6 Å apart. There, at one mean-value k-point, away from Γ, VASP relaxed ten defect structures with PBEsol, and then, with r²SCAN, the best at each charge that the defect held. A relaxation stops, often at its first step in the second functional, once it is predicted to gain under 4 meV more in the first or 8 meV in the second, and that gain is counted. One that runs out of steps may have up to 50 meV left. The size correction (after Kumagai and Oba) uses a static permittivity of 9 to 62 by axis.", "Only the nearest neighbours are listed, so longer bonds may be left out.", "The remaining notes are on the crystal's structure and ground state.", "In a wide-gap oxide of Ti, V, Nb, Ta, Mo or W, the gap in r²SCAN is typically 0 to 15% below the measured edge of absorption, by our tests."], "caution": "Some of these results are doubtful; see the notes after them.", "values": {"host_band_gap_eV": 6.8, "stable_charges": [1, 0], "further_charges_may_be_stable": true, "transition_levels": [{"charges": "+1/0", "above_valence_band_eV": 5.71, "below_conduction_band_eV": 1.09}]}, "structure": {"cell": {"a": 3.655, "b": 10.042, "c": 9.627}, "sites": [["Zn", "4a", 0, 0, 0], ["W", "4c", 0, 0.2686, 0.25], ["O", "4c", 0, 0.8136, 0.25], ["O", "8f", 0, 0.157, 0.11], ["F", "8f", 0, 0.4296, 0.1095]], "relaxed_in": "r²SCAN", "starting_structure": "a calculated one from the Open Quantum Materials Database"}, "ground_state": {"method": "r²SCAN", "program": "our DFT code", "energy_above_hull_meV_per_atom": 14, "magnetic_order": "none"}, "notes_on_the_results": {"notes": ["VASP then ran DD-RSH-CAM on two of the defect's structures and on the perfect cell, with the atoms held. Those are the states that were stable in r²SCAN or might become so, and the hybrid hasn't tested any other charge. The valence-band top is the perfect cell's highest level, moved by r²SCAN's step from its k-point to the true top, and the gap of 6.8 eV is DD-RSH-CAM's by our DFT code. These values leave out spin–orbit coupling, which narrows the ground state's gap by 0.03 eV. DD-RSH-CAM's share of exact exchange falls from 100% at short range to 28% at long range, which is the inverse of the crystal's electronic permittivity, and is half way between at 0.4 Å. Where a band edge is made of d levels whose shell isn't full, DD-RSH-CAM's gap can be far too wide: by 1 to 3 eV in the monoxides from MnO to NiO (Liu et al., 2020, J. Phys.: Condens. Matter 32, 015502). In our tests it is 0.7 eV too wide in TiO₂, whose shell is empty, and in LiCoO₂, whose cobalt has no moment, it is 6.5 eV where HSE06 gives 4.2.", "As the Fermi level rises through the gap, the defect's charge goes from +1 to 0. (+1/0) lies 5.71 eV above the valence-band top and 1.09 eV below the conduction-band bottom. No negative state was found to be stable in the gap (but no starting structure put a second electron into the first one's distortion).", "Counting from the valence-band top, the study from r²SCAN's energies, in HSE06's gap of 5.0 eV, has (+1/0) at 4.48 eV. That puts (+1/0) 0.56 eV below HSE06's conduction-band bottom. That study's energy at a charge of 0 isn't plain r²SCAN's, whose self-interaction tends to spread a carrier. The trapped electron's energy is taken from its orbital, as calculated in the same structure without that carrier.", "At a charge of +1, it has 4 F at 1.85 Å and 2 O at 1.88 Å, where Zn had 2 O at 1.90 Å and 4 F at 2.22 Å. At a charge of 0, with one unpaired electron and 65% of the atoms' spin on one W, it has 4 F at 1.84 Å and 2 O at 1.86 Å, where Zn had 2 O at 1.90 Å and 4 F at 2.22 Å.", "At a charge of 0, DD-RSH-CAM leaves a force of 1.0 eV/Å, net of any in the perfect cell, on an atom, so that state might gain up to some tenths of an eV by relaxing. With self-interaction taken out, the study in r²SCAN traps an electron 0.56 eV from the conduction-band bottom, at a charge of 0. Methods can differ by half an eV or more on such a carrier, even on one structure.", "At a charge of −1 the extra electrons spread widely from each of the search's usual starting structures that settled in PBEsol, whose conduction band lies too low. So four distorted starting structures were relaxed again at a k-point where that band lies 0.12 eV higher. None gave a settled structure with those electrons localised in the gap. A DX centre isn't ruled out.", "The remaining notes are on the crystal's structure and ground state.", "The crystal's relaxation began in space group P2_1/m with 14 atoms in the primitive cell, and ended within 0.03 Å of the higher symmetry of space group Cmcm."]}, "run_times": {"this_property": ["Our DFT code, r²SCAN DFPT permittivity and Born charges with their ground state (14 atoms, 60 k-points, further k-points of its own for the field's response): 16 s on 16 vCPUs (AMD EPYC).", "Our DFT code, RPA@r²SCAN dielectric matrix at one q-point with its ground state (14 atoms, 6 k-points, 737 empty bands, 150 eV screening cutoff): 23 s on 16 vCPUs (Intel Xeon).", "Our DFT code, DD-RSH-CAM single point (14 atoms, 30 k-points): 24 s on 16 vCPUs (AMD EPYC).", "Our DFT code, DD-RSH-CAM's screened stand-in single point with band energies (14 atoms, 30 k-points, bands at 7 k-points): 1.9 min on 16 vCPUs (Intel Xeon).", "Our DFT code, r²SCAN single point, 2 runs (14 atoms): 8 s (60 k-points) and 16 s (234 k-points) on 4 vCPUs (AMD EPYC).", "Our DFT code, HSE06 single point with band energies (14 atoms, 30 k-points, bands at 7 k-points): 61 s on 16 vCPUs (AMD EPYC).", "Our DFT code, r²SCAN single point with band energies (14 atoms, 108 k-points, bands at 4 k-points): 12 s on 4 vCPUs (AMD EPYC).", "Our DFT code, r²SCAN DFPT Γ-point phonons, permittivity and Born charges with their ground state (14 atoms, 60 k-points, further k-points of its own for the field's response): 36 s on 16 vCPUs (AMD EPYC).", "pydefect, finite-size charge corrections, 17 runs: 2 to 4 s each on 4 vCPUs, summing to 47 s.", "Its runs, timed or not, include those on the perfect crystal, and the semilocal search for the defect's structures."]}}